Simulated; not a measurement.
{"formula": "Nd3AgSiSe7", "space_group": "P6_3", "property": "lattice thermal conductivity", "of": {"temperature_K": 300}, "method": {"name": "the phonons' Boltzmann equation with three-phonon, four-phonon and isotope scattering, and wave-like tunnelling between branches, on forces from r²SCAN+rVV10", "program": "Our DFT code, phono3py 4.13 and FourPhonon 1.3, with our own scripts for the force constants", "known_error": "In our test of r²SCAN near 300 K on 44 crystals that are bonded in three dimensions, it lay typically 13% above single crystals' measured values and 50% above polycrystals', and one in ten was off by a factor of 2."}, "notes": ["The crystal is taken as perfectly ordered, and any mixing of its elements on one kind of site, as in a solid solution, would usually lower the conductivity, and greatly if their masses differ widely.", "The conductivity is a mean over directions, for the perfect lattice as it is at 0 K, whether or not that survives to this temperature.", "The force constants were fitted to the forces in 58 randomly displaced supercells, with Born charges found by perturbation theory in our DFT code with r²SCAN.", "The strongest bonds set the cubic forces' share, which says little of a loosely held atom.", "The carriers' medians are weighted by the heat that each mode carries, and that of the free path needn't be the product of the other two. These medians follow whichever modes still carry the heat, so more scattering can raise them.", "Branches are counted from the lowest at each wavevector.", "The phonons' mesh has 275 wavevectors, and a listed mode's share of the heat is that of all its equivalent wavevectors together. The modes nearest Γ also stand for the longer waves that the mesh misses, so their shares, and those of the lowest frequencies, depend on the mesh.", "Tunnelling between branches is in the conductivity, and is left out of the shares of the heat and of the medians.", "The 4f levels of Nd, which scatter phonons and hold heat in a real crystal, are left out.", "An element's sites are numbered in the order in which the structure lists them.", "Wavevectors q are in the reciprocal axes of the conventional cell.", "Our tests of these vibrations against measurement had no crystal with a partly filled 4f shell in the core.", "The remaining notes are on the crystal's structure and ground state.", "Nd is calculated as trivalent, with its 4f electrons held in the core, so their moment and levels are left out. Its PAW file is pslibrary's, regenerated with an added f projector that was set by agreement with VASP.", "r²SCAN+rVV10 puts Cu's and Ag's filled d levels too high, so such a compound's gap is typically 0.6 to 1.1 eV too narrow, and can close."], "structure": {"cell": {"a": 10.673, "c": 6.009}, "sites": [["Ag", "2a", 0, 0, 0], ["Nd", "6c", 0.127, 0.358, 0.0452], ["Si", "2b", "1/3", "2/3", 0.6351], ["Se", "2b", "1/3", "2/3", 0.2614], ["Se", "6c", 0.0956, 0.2703, 0.5295], ["Se", "6c", 0.1081, 0.5855, 0.7837]], "relaxed_in": "r²SCAN+rVV10", "starting_structure": "a calculated one from the Materials Project"}, "values": {"conductivity_W_per_m_K": 1.7, "conductivity_by_axis_W_per_m_K": {"a": 1.3, "b": 1.3, "c": 2.3}, "isotopically_pure_conductivity_W_per_m_K": 1.7, "conductivity_in_100_nm_grains_W_per_m_K": 1.3, "conductivity_by_axis_within_one_100_nm_grain_W_per_m_K": {"a": 0.97, "b": 0.97, "c": 1.8}, "frequency_below_which_heat_is_carried_in_100_nm_grains_cm-1": {"50%": 44, "90%": 92}, "percent_of_heat_by_the_lowest_three_branches_in_100_nm_grains": 59, "lattice_thermal_diffusivity_mm2_per_s": 1.0, "isochoric_heat_capacity_MJ_per_m3_K": 1.59, "heat_carriers": {"median_free_path_nm": 23, "median_speed_km_per_s": 2.0, "median_lifetime_ps": 13, "percent_of_heat_capacity_that_carries_half_the_heat": 1.0}, "frequency_below_which_heat_is_carried_cm-1": {"50%": 37, "90%": 81}, "percent_of_heat_by_frequency_cm-1": {"0 to 20": 18, "20 to 40": 37, "40 to 60": 28, "60 to 80": 7, "80 to 100": 5, "100 to 120": 3, "over 120": 3}, "percent_of_heat_by_branch": {"1": 23, "2": 26, "3": 18, "4": 5, "5": 5, "6": 5, "7 to 72": 17}, "modes_that_carry_the_most_heat": [{"branch": 3, "at": "q = (1/5, 0, 0)", "equivalent_wavevectors": 6, "frequency_cm-1": 29, "speed_km_per_s": 3.5, "lifetime_ps": 21, "percent_of_heat": 5.4}, {"branch": 1, "at": "q = (1/5, 0, 0)", "equivalent_wavevectors": 6, "frequency_cm-1": 16, "speed_km_per_s": 2.1, "lifetime_ps": 54, "percent_of_heat": 5.0}, {"branch": 2, "at": "q = (1/5, 0, 1/11)", "equivalent_wavevectors": 12, "frequency_cm-1": 20, "speed_km_per_s": 2.2, "lifetime_ps": 30, "percent_of_heat": 4.6}, {"branch": 2, "at": "q = (1/5, 0, 0)", "equivalent_wavevectors": 6, "frequency_cm-1": 17, "speed_km_per_s": 2.2, "lifetime_ps": 43, "percent_of_heat": 4.3}, {"branch": 1, "at": "q = (1/5, 0, 1/11)", "equivalent_wavevectors": 12, "frequency_cm-1": 19, "speed_km_per_s": 2.1, "lifetime_ps": 24, "percent_of_heat": 3.7}, {"branch": 3, "at": "q = (1/5, 0, 1/11)", "equivalent_wavevectors": 12, "frequency_cm-1": 34, "speed_km_per_s": 2.3, "lifetime_ps": 19, "percent_of_heat": 3.4}, {"branch": 3, "at": "q = (0, 0, 1/11)", "equivalent_wavevectors": 2, "frequency_cm-1": 21, "speed_km_per_s": 4.1, "lifetime_ps": 31, "percent_of_heat": 2.4}, {"branch": 2, "at": "q = (0, 0, 1/11)", "equivalent_wavevectors": 2, "frequency_cm-1": 12, "speed_km_per_s": 2.2, "lifetime_ps": 100, "percent_of_heat": 2.3}], "heat_capacity_weighted_anharmonic_linewidth_percent_of_frequency": 1.4, "cubic_forces_at_classical_thermal_displacements_percent_of_harmonic": 17, "four_phonon_percent_of_heat_carrying_phonons_scattering": 7, "tunnelling_percent_of_conductivity": 11}, "ground_state": {"method": "r²SCAN+rVV10", "program": "our DFT code", "energy_above_hull_meV_per_atom": 0, "magnetic_order_without_4f_moments": "none"}, "notes_on_the_results": {"notes": ["The conductivity would be 8% higher without four-phonon scattering, and 1% higher in the relaxation-time approximation.", "Our own correction for the longest sound waves, which phono3py's mesh samples poorly, gives 12% of the conductivity.", "The grains' walls are taken to scatter every phonon. The conductivity in grains includes 0.19 W/(m K) of tunnelling, which was calculated again with the walls' scattering added to the modes' widths. The values by axis within one grain include tunnelling.", "Tunnelling isn't calculated again for the mean values without four-phonon scattering and with one isotope of each element, but is held at 0.19 W/(m K).", "By the fitted force constants, the lowest optical mode at Γ is 34 cm⁻¹, moving the atoms mostly along c, with 84% of its kinetic energy on Ag; and the lowest mode of the waves that double the cell, at M, is 29 cm⁻¹, moving the atoms mostly along c, with 82% of its kinetic energy on Ag and 12% on Se (11% on Se2). Under 40 cm⁻¹ the fit can be off by tens of cm⁻¹, and can hide a weak instability. A mode can be low because its atoms are heavy, so these shares needn't show which atom is held most loosely.", "A separate calculation of its harmonic spectrum, by frozen waves, found no imaginary mode at its own wavevectors."]}, "run_times": {"this_property": ["Drawing of randomly displaced supercells: 2 s on 4 vCPUs (AMD EPYC).", "Our DFT code, r²SCAN+rVV10 single point, 62 runs: from 11 s (72 atoms, 3 k-points) to 2.0 min (96 atoms, 6 k-points) on 16 vCPUs, summing to 45 min.", "Our DFT code, r²SCAN DFPT permittivity and Born charges with their ground state (24 atoms, 45 k-points, 288-point k-mesh for the field's response in a reduced basis): 28 min on 16 vCPUs (Intel Xeon).", "phono3py and FourPhonon, phonon Boltzmann transport with three-phonon scattering and randomly sampled four-phonon processes, after a fit of force constants to given forces (24 atoms, 275 three-phonon q-points): 3.6 min on 16 vCPUs (AMD EPYC).", "Together these used 20 vCPU-hours."]}}